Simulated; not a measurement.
{"formula": "CaFe2As2", "space_group": "I4/mmm", "property": "Raman spectrum", "method": {"name": "harmonic modes at Γ, from force constants by displacements in r²SCAN", "program": "The DFT code, with our own scripts for the modes and their symmetries", "known_error": "In our tests on 8 metals, half of 23 measured Raman lines were met within 2.1%, but three were 13 to 15% off."}, "notes": ["Only a few kinds of bond are examined in naming a mode's motion, so it may also stretch others.", "The lines' areas aren't calculated.", "The magnetic order has less symmetry than the atoms, and the modes are averaged over its domains, so any splitting that it causes is left out.", "Scattering by magnons is left out.", "The k-points can move a metal's low modes far: in our tests a denser mesh raised one by half in one metal, and made a large imaginary one real in another.", "The remaining notes are on the crystal's structure and ground state.", "r²SCAN puts the magnetic metals Cr, Fe and Co too low in energy beside many of their compounds, so one that has been made can seem unstable, most of all where that element is among its competing phases.", "In square sheets of Fe in tetrahedra, r²SCAN gives moments that are too large, and often a gap. Real crystals with such sheets are mostly metals, with smaller moments or, as in FeSe and LiFeAs, no magnetic order.", "r²SCAN can give a metal moments that are too large, or that the real one lacks, and can choose the wrong order."], "caution": "Some of these results are doubtful; see the notes after them.", "structure": {"cell": {"a": 3.896, "c": 12.245}, "sites": [["Ca", "2a", 0, 0, 0], ["Fe", "4d", 0, 0.5, 0.25], ["As", "4e", 0, 0, 0.3672]], "relaxed_in": "r²SCAN", "starting_structure": "a calculated one from the Materials Project"}, "values": {"lines_allowed_by_symmetry": 4, "strongest_line_cm-1": null, "strongest_line_percent_of_area": null, "strongest_line_efficiency_1e-9_per_cm_per_sr": null, "total_efficiency_1e-9_per_cm_per_sr": null, "lines": [{"frequency_cm-1": 109, "symmetry": "Eg", "kinetic_energy_and_motion": "As 73%, Fe 27%"}, {"frequency_cm-1": 197, "symmetry": "A1g", "kinetic_energy_and_motion": "As 100%"}, {"frequency_cm-1": 205, "symmetry": "B1g", "kinetic_energy_and_motion": "Fe 100%; stretches Fe–As"}, {"frequency_cm-1": 266, "symmetry": "Eg", "kinetic_energy_and_motion": "Fe 73%, As 27%; stretches Fe–As"}], "optical_modes_by_where_symmetry_allows_them": {"Raman": "A1g + B1g + 2Eg", "infrared": "2A2u + 2Eu"}}, "ground_state": {"method": "r²SCAN", "program": "dft", "energy_above_hull_meV_per_atom": 7, "magnetic_order": "antiferromagnetic"}, "notes_on_the_results": {"notes": ["In frozen waves, with the same functional and other k-points, the mode nearest to the one at 266 cm⁻¹ lies at 254, so that frequency is doubtful.", "In r²SCAN the crystal has no gap, so any laser would be in resonance.", "A separate calculation of its harmonic spectrum, by frozen waves, found no imaginary mode at its own wavevectors.", "The remaining notes are on the crystal's structure and ground state.", "In its magnetic order, a distortion strains the crystal by up to 2.1%, which is averaged out in the structure that is given."]}, "run_times": {"this_property": ["r²SCAN finite-difference Γ-point phonons with their ground state (10 atoms, 504 k-points, spin-polarised): 21 min on 16 vCPUs (Intel Xeon)."]}}